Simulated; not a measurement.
{"material": "amorphous Zn₇₇Al₂₃ oxide", "family": "amorphous oxide semiconductors", "design": {"base": "Zn", "second": "Al", "second_percent": 23, "third": null, "third_percent": 0, "fourth": null, "fourth_percent": 0}, "nominal_atomic_percent": {"Al": 10.87, "O": 52.72, "Zn": 36.41}, "method": "One cell of this glass, which learned potentials quenched from the melt and DFT then relaxed. One cell's values scatter about the glass's. Springs kept the hot anions from pairing. So fast a quench leaves more disorder than a real glass has, and the composition may really crystallise or unmix. VASP then calculated the cells in r²SCAN+rVV10 at one k-point, without spin. A cell counts as relaxed if no force is over 0.15 eV/Å. A learned potential proposes how the ions follow a strain or a field, and directions in which it slides are pinned. That can leave one cell's modulus a fifth too high. The moduli are Voigt's averages, an upper bound. Neighbours are counted within 1.32 times the cation's usual distance to its three nearest anions, and their means are over the cations. The mean bond length averages each kind of bond's median. The formation energy is from the elements' crystals and molecules, whose runs had their own cutoff and k-meshes, with no correction. The electrons' responses are plain r²SCAN's. ε∞ is from our DFT code, by perturbation theory on a 3×3×3 mesh, with the cells as VASP had relaxed them. The ions' part of κ is VASP's, with Born charges from a finite field at one k-point. The spectrum is VASP's, of independent electrons on a 3×3×3 mesh, with the empty bands raised by HSE06's shift. Tauc's line is fitted where α is 30,000 to 200,000 per cm, and no gap is given where it ends well below the cells' lowest transitions. The index is at 633 nm, from our DFT code's ε∞, with that spectrum's dispersion.", "check_against_measurements": {"summary": "Against measurements on dense films and bulk glasses of oxides and oxynitrides, this method's mean error, and its root-mean-square error in a change, were: density 1% low and 5% (45 cases); Young's modulus 18% low and 21% (29 cases); index 1% high and 3% (34 cases); dielectric constant κ 3% low and 37% (76 cases); Tauc gap 13% low and 23% (31 cases, and 1 with no value). Over amorphous materials of all sorts, they were 1% high and 2% for 50 bond lengths, and 1% high and 13% for 53 coordination numbers. No formation energy or thermal conductivity was compared. Those cases had ε∞ from VASP's finite field at one k-point, so the index and κ with our DFT code's ε∞ haven't been compared with measurements.", "properties": {"density": {"bar": "met", "least_change_taken_as_resolved": "12%"}, "Young's modulus": {"bar": "missed, with an error in a change of 21% (23% among films), against a bar of 11% and 64% for predicting no change", "least_change_taken_as_resolved": "26%"}, "refractive index": {"bar": "missed, with an error in a change of 4.1% among films, against a bar of 3.5% and 19% for predicting no change", "least_change_taken_as_resolved": "7%"}, "dielectric constant κ": {"bar": "missed, with an error in a change of 37% (45% among films), against a bar of 15% and 90% for predicting no change", "least_change_taken_as_resolved": "57%"}, "mean bond length": {"bar": "missed, with an error in a change of 2.7% among films, against a bar of 2% and 22% for predicting no change", "least_change_taken_as_resolved": "4%"}, "mean coordination number": {"bar": "missed, with an error in a change of 13% (15% among films), against a bar of 10% and 69% for predicting no change", "least_change_taken_as_resolved": "17%"}}}, "atoms_in_the_cell": {"Al": 12, "O": 55, "Zn": 37}, "density_g_per_cm3": 4.784, "youngs_modulus_gpa": 91.652, "mean_coordination": 4.265, "mean_bond_length_angstrom": 1.948, "formation_energy_ev_per_atom": -2.011, "static_dielectric_constant": 11.073, "refractive_index": 1.927, "bulk_modulus_gpa": 91.704, "shear_modulus_gpa": 34.367, "electronic_dielectric_constant": 3.583, "hse06_gap_between_levels_at_gamma_ev": 3.169, "failures": [], "structure_from_the_learned_potential": {"cubic_cell_side_angstrom": 10.83, "positions_angstrom": {"Al": [[5.83, 8.217, 1.537], [8.873, 0.01, 7.335], [0.771, 1.037, 7.045], [6.051, 0.298, 5.64], [7.75, 4.607, 10.422], [3.514, 1.815, 1.921], [6.021, 7.081, 9.204], [7.515, 10.629, 2.921], [5.096, 4.325, 8.523], [1.044, 3.293, 3.492], [2.076, 5.281, 5.602], [1.191, 7.789, 10.791]], "O": [[4.132, 8.166, 2.245], [5.233, 2.169, 1.623], [4.356, 5.281, 1.943], [9.142, 0.768, 8.934], [2.674, 2.052, 0.398], [3.702, 3.267, 8.504], [6.316, 10.051, 4.231], [8.425, 3.468, 9.175], [1.785, 5.625, 7.33], [6.191, 4.127, 7.144], [3.526, 4.304, 5.599], [5.487, 7.586, 10.786], [6.337, 8.37, 8.094], [9.233, 5.485, 0.372], [0.734, 4.494, 2.293], [7.578, 1.453, 3.919], [10.698, 2.125, 0.303], [8.871, 9.527, 3.225], [4.755, 6.055, 8.462], [0.759, 7.735, 1.688], [2.53, 6.829, 10.252], [0.907, 4.077, 5.053], [6.894, 7.145, 2.455], [5.995, 4.025, 9.991], [2.567, 2.309, 3.347], [7.546, 6.181, 9.411], [1.797, 6.555, 4.445], [5.176, 1.757, 5.292], [9.373, 6.256, 3.582], [0.992, 0.129, 8.551], [6.391, 9.874, 1.616], [2.105, 0.888, 5.877], [9.305, 9.146, 0.071], [9.268, 9.184, 7.672], [3.74, 0.06, 1.903], [1.668, 9.526, 10.738], [10.72, 1.961, 3.631], [6.568, 0.466, 9.83], [4.11, 10.794, 9.556], [10.078, 0.645, 6.219], [4.979, 10.023, 6.513], [7.576, 7.238, 5.601], [4.804, 6.993, 5.014], [8.257, 0.85, 1.554], [2.681, 8.615, 7.544], [2.802, 9.646, 4.199], [0.487, 4.407, 9.561], [0.514, 2.703, 7.577], [0.743, 10.672, 2.175], [6.53, 4.689, 4.319], [10.829, 7.559, 9.505], [7.296, 0.622, 6.871], [7.361, 4.103, 1.343], [8.611, 3.514, 5.745], [9.537, 5.714, 7.134]], "Zn": [[3.048, 9.856, 6.148], [3.657, 1.784, 9.614], [10.48, 9.587, 9.174], [0.133, 4.227, 0.556], [1.476, 0.447, 3.94], [10.225, 2.516, 9.281], [4.6, 9.992, 3.387], [8.164, 7.914, 3.884], [1.245, 0.707, 0.196], [10.212, 9.201, 1.884], [2.376, 9.428, 1.846], [5.842, 8.168, 6.181], [9.034, 7.257, 10.361], [9.245, 1.785, 4.879], [5.624, 10.138, 8.445], [5.312, 4.016, 0.971], [2.564, 9.806, 8.989], [0.139, 5.96, 8.462], [0.464, 6.29, 3.054], [3.814, 6.597, 0.737], [10.396, 3.945, 6.399], [7.166, 2.414, 2.225], [10.082, 1.317, 1.932], [8.311, 5.646, 2.106], [8.207, 10.702, 10.667], [2.987, 6.909, 8.296], [6.654, 2.972, 5.216], [8.762, 7.547, 7.045], [8.001, 4.605, 7.607], [3.392, 2.405, 5.33], [5.251, 0.253, 0.479], [3.228, 7.691, 4.083], [5.488, 5.989, 3.311], [7.402, 1.857, 8.848], [1.928, 3.892, 8.419], [5.185, 5.222, 5.796], [8.282, 5.374, 4.949]]}}, "structure_relaxed_by_dft": {"cubic_cell_side_angstrom": 10.794, "positions_angstrom": {"Al": [[5.813, 8.178, 1.52], [8.862, 10.792, 7.317], [0.784, 1.041, 7.03], [6.021, 0.298, 5.651], [7.728, 4.592, 10.388], [3.489, 1.813, 1.891], [6.017, 7.043, 9.149], [7.492, 10.589, 2.931], [5.072, 4.296, 8.481], [1.042, 3.283, 3.476], [2.08, 5.273, 5.575], [1.18, 7.739, 10.753]], "O": [[4.112, 8.129, 2.212], [5.214, 2.154, 1.616], [4.302, 5.239, 1.959], [9.132, 0.763, 8.907], [2.668, 2.05, 0.356], [3.692, 3.232, 8.442], [6.294, 10.006, 4.253], [8.39, 3.448, 9.15], [1.777, 5.597, 7.297], [6.183, 4.071, 7.126], [3.537, 4.311, 5.559], [5.484, 7.541, 10.729], [6.4, 8.33, 8.05], [9.192, 5.486, 0.367], [0.72, 4.485, 2.283], [7.542, 1.438, 3.921], [10.651, 2.123, 0.302], [8.851, 9.497, 3.238], [4.759, 6.036, 8.371], [0.764, 7.7, 1.684], [2.529, 6.804, 10.197], [0.919, 4.061, 5.037], [6.872, 7.114, 2.444], [5.966, 4.065, 9.96], [2.551, 2.297, 3.32], [7.547, 6.151, 9.327], [1.772, 6.565, 4.452], [5.146, 1.746, 5.296], [9.339, 6.236, 3.59], [1.029, 0.164, 8.55], [6.35, 9.841, 1.648], [2.105, 0.894, 5.857], [9.263, 9.128, 0.073], [9.263, 9.149, 7.659], [3.716, 0.061, 1.879], [1.633, 9.476, 10.688], [10.68, 1.959, 3.631], [6.544, 0.503, 9.784], [4.106, 10.702, 9.544], [10.067, 0.625, 6.205], [4.957, 9.989, 6.535], [7.521, 7.212, 5.6], [4.772, 6.976, 4.987], [8.22, 0.843, 1.561], [2.614, 8.572, 7.49], [2.798, 9.621, 4.179], [0.475, 4.416, 9.518], [0.518, 2.697, 7.553], [0.737, 10.639, 2.158], [6.534, 4.679, 4.322], [10.785, 7.532, 9.471], [7.281, 0.631, 6.867], [7.343, 4.082, 1.338], [8.586, 3.481, 5.76], [9.484, 5.714, 7.072]], "Zn": [[3.028, 9.835, 6.129], [3.645, 1.727, 9.532], [10.472, 9.557, 9.154], [0.127, 4.221, 0.547], [1.468, 0.443, 3.925], [10.192, 2.524, 9.248], [4.593, 9.982, 3.365], [8.144, 7.884, 3.9], [1.233, 0.706, 0.165], [10.174, 9.17, 1.884], [2.359, 9.394, 1.833], [5.809, 8.167, 6.121], [8.988, 7.254, 10.326], [9.213, 1.773, 4.878], [5.64, 10.084, 8.445], [5.29, 4.003, 0.969], [2.564, 9.732, 8.963], [0.128, 5.965, 8.391], [0.454, 6.274, 3.063], [3.787, 6.548, 0.736], [10.371, 3.943, 6.386], [7.133, 2.406, 2.233], [10.046, 1.316, 1.933], [8.29, 5.623, 2.112], [8.212, 10.723, 10.612], [2.984, 6.877, 8.236], [6.628, 2.961, 5.219], [8.576, 7.53, 7.145], [7.981, 4.598, 7.596], [3.372, 2.413, 5.323], [5.249, 0.25, 0.48], [3.212, 7.664, 4.026], [5.471, 5.946, 3.303], [7.376, 1.854, 8.734], [1.925, 3.883, 8.403], [5.195, 5.23, 5.799], [8.284, 5.364, 4.985]]}}, "run_times": ["r²SCAN response to a field in our DFT code, 4 runs (95 to 104 atoms): 23 to 25 s each on one H100."]}